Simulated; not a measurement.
{"material": "Hf on InAlP₂(001)", "family": "semiconductors under one contact", "design": {"semiconductor": "InAlP2", "face": "(001)", "contact": "Hf"}, "name": "Hf on InAlP₂(001)", "semiconductor": "InAlP2", "semiconductor_face": "(001)", "contact": "Hf", "contact_structure": "hcp", "contact_space_group": "P6_3/mmc", "spin": "none, so any magnetic order is left out", "terminating_element": null, "segregated_element": null, "method": "Periodic cells of alternating semiconductor and contact, each with two interfaces and its own orientation of the contact, which takes the strain. The learned potential PET-MAD chose each cell's endings and arrangement. Our DFT code then relaxed all but the semiconductor's middle in r²SCAN (PAW, 480 eV). A barrier joins r²SCAN's Fermi level to the bulk's HSE06 band edges through the electrostatic potential in that middle, with spin–orbit coupling in the valence edge. It and the interface energy are means of the cell's two interfaces. The interface energy is against the bulk semiconductor and the strained contact, whose strain energy is the learned potential's, at the chemical potentials given, which are in the middle of any range that is left free, and against the pure element for any added atoms. That with no reservoir has each cell at the potentials that favour it least, of those that the two crystals allow with the difference between the two mixed elements held as given. A relaxation has settled once its forces are under 0.12 eV/Å and the next step promises under 0.03 eV, or once they are under 0.35 eV/Å and two steps have gained under 0.03 eV.", "check_against_measurements": {"summary": "The calculated electron barriers were compared with 84 published values, for cleanly laid metals and a few silicides on 16 semiconductors, and their difference between two semiconductors under one contact was 0.42 eV off (root mean square), or 0.38 eV without two partly finished cases. Diamond, SiC, GaN and ZnO were then set aside, as their barriers had been 0.6 to 1.2 eV off in separate checks of changing the contact, and on the other eleven it was 0.30 eV off, against 0.58 eV for predicting none, with barriers that were 0.16 eV too low on average, and nearly 0.4 eV on ZnS, ZnTe and CdTe. The difference between two contacts on one III–V crystal was worse than predicting none, and so was that between two nitrides or other such compounds on Si or Ge. On Ge, counting a later comparison, six of the seven contacts that were calculated under 0.35 eV measure 0.49 to 0.60. The ordered alloys, InAs, GaSb, AlSb, AlP, BP, BAs, BeTe, CdSe, the polar faces of CdS, compound contacts on any of these but Si and Ge, hole barriers, interface energies and the effect of changing the face are unchecked.", "properties": {"electron barrier": {"bar": "missed, with an error in a change of 0.42 eV, against a bar of 0.40 and 1.50 for predicting no change, once two partly finished cases are counted", "least_change_taken_as_resolved": "0.45 eV"}}, "failed": {"a barrier's change between two contacts on one III–V crystal": "an error in a change of 0.22 eV, against a bar of 0.40 and 0.17 for predicting no change", "a barrier's change between two nitrides or other such compounds on Si or Ge": "an error in a change of 0.36 eV, against a bar of 0.40 and 0.26 for predicting no change"}}, "notes": ["every interface is clean and at 0 K; the search lets the outer 3 to 4 Å of each crystal mix, which for a reactive metal can take up most or all of the contact, as that may be only 11 Å thick", "the search is short and can miss the lowest arrangement, and the barriers have no image lowering or band bending", "the k-mesh is shifted to leave out the zone's centre, so states at a band's very edge aren't sampled; a negative barrier means that the Fermi level lies in the band, and its size is rough", "VASP supplied the band edges' small steps from the k-mesh to the true extrema, and the spin–orbit shift", "the two mixed elements' chemical potentials differ as the energies of formation of InP and AlP do, or as nearly as the contact allows", "InAlP₂ is an ordered crystal, which stands for the alloy with equal parts"], "caution": "Some of these results are doubtful; see the notes after them.", "electron_barrier_eV": 1.03, "hole_barrier_eV": 1.2, "hse06_band_gap_eV": 2.23, "interface_energy_J_per_m2": -1.32, "interface_energy_with_no_reservoir_J_per_m2": -0.99, "values_are": "means over the cells", "cells_without_a_result": 0, "barrier_standard_error_eV": 0.16, "barrier_standard_error_is": "from the difference between a cell's two interfaces", "chemical_potentials_against_the_elements_eV": {"In": -0.36, "Al": -1.1, "P": -0.36, "Hf": 0.0}, "cells": [{"contact_face": "(10-10)", "contact_strains_percent": [6.4, -6.2], "area_angstrom2": 64.4, "formula": "Al16Hf37In16P40", "electron_barrier_eV": 1.11, "hole_barrier_eV": 1.13, "interface_energy_J_per_m2": -1.48, "rough_electron_barriers_at_the_semiconductors_upper_and_lower_faces_from_the_field_in_its_middle_eV": [0.79, 1.42], "k_mesh": [6, 2, 1], "largest_force_eV_per_angstrom": 0.071, "relaxation_settled": true, "thickest_mixed_layer_angstrom": 3.2, "contact_atoms": 37, "contact_atoms_over_3.6_angstrom_from_the_semiconductors": 10, "structure_from_the_learned_potential": {"lattice_angstrom": [[4.012, 4.012, 0.0], [-8.024, 8.024, 0.0], [-2.518, 0.264, 37.457]], "species": ["Hf", "Hf", "Hf", "Hf", "P", "P", "Hf", "P", "Hf", "Hf", "Hf", "P", "Hf", "Hf", "P", "P", "In", "In", "In", "In", "P", "P", "P", "P", "Al", "Al", "Al", "Al", "P", "P", "P", "P", "In", "In", "In", "In", "P", "P", "P", "P", "Al", "Al", "Al", "Al", "P", "P", "P", "P", "In", "In", "In", "In", "P", "P", "P", "P", "Al", "Al", "Al", "Al", "P", "P", "P", "P", "In", "In", "In", "In", "P", "P", "P", "P", "Al", "Al", "Al", "Al", "P", "Hf", "P", "Hf", "P", "P", "Hf", "Hf", "Hf", "Hf", "Hf", "P", "P", "Hf", "Hf", "Hf", "Hf", "Hf", "Hf", "Hf", "Hf", "Hf", "Hf", "Hf", "Hf", "Hf", "Hf", "Hf", "Hf", "Hf", "Hf", "Hf", "Hf"], "cartesian_positions_angstrom": [[-2.135, 7.366, -15.616], [0.163, 1.298, -15.742], [1.1, 6.087, -15.477], [-4.858, 8.591, -14.876], [-3.899, 11.006, -14.544], [-0.306, 7.62, -13.793], [-1.467, 4.691, -13.948], [-0.921, 2.221, -13.588], [-1.728, 9.816, -13.651], [1.629, 3.45, -13.856], [-7.447, 8.486, -12.474], [-4.983, 7.871, -12.232], [-2.575, 7.227, -12.404], [0.864, 6.046, -12.132], [-1.518, 4.953, -11.49], [2.281, 3.952, -11.392], [-2.041, 9.461, -10.256], [-6.06, 9.769, -10.002], [-1.846, 2.344, -9.646], [-1.987, 6.511, -9.501], [-3.971, 9.971, -8.499], [-4.181, 5.979, -8.383], [0.128, 2.03, -8.182], [0.072, 6.05, -8.128], [-4.079, 8.018, -7.089], [-3.991, 11.953, -7.073], [-4.026, 4.077, -6.932], [0.05, 4.019, -6.892], [-2.072, 8.022, -5.713], [-6.032, 8.015, -5.715], [2.079, 4.003, -5.68], [-1.999, 4.03, -5.668], [-2.006, 6.018, -4.14], [-2.006, 10.03, -4.14], [2.006, 2.006, -4.14], [2.006, 6.018, -4.14], [0.0, 6.018, -2.588], [-4.012, 6.018, -2.588], [-4.012, 10.03, -2.588], [0.0, 2.006, -2.588], [0.0, 8.024, -1.294], [-4.012, 8.024, -1.294], [0.0, 0.0, -1.294], [0.0, 4.012, -1.294], [-2.006, 8.024, 0.0], [-6.018, 8.024, 0.0], [2.006, 4.012, 0.0], [-2.006, 4.012, 0.0], [-2.006, 6.018, 1.552], [-2.006, 10.03, 1.552], [2.006, 2.006, 1.552], [2.006, 6.018, 1.552], [0.0, 6.018, 3.104], [-4.012, 6.018, 3.104], [-4.012, 10.03, 3.104], [0.0, 2.006, 3.104], [0.0, 8.024, 4.398], [-4.012, 8.024, 4.398], [0.0, 0.0, 4.398], [0.0, 4.012, 4.398], [-2.007, 8.134, 5.649], [-6.051, 8.083, 5.741], [2.026, 3.951, 5.745], [-1.996, 3.889, 5.665], [-1.974, 6.027, 6.965], [2.087, 5.93, 7.321], [-2.136, 10.097, 7.305], [-6.052, 10.033, 7.42], [-0.09, 5.818, 8.614], [-3.937, 6.028, 8.501], [-0.014, 2.155, 9.178], [-4.052, 9.961, 8.967], [-3.803, 3.927, 9.508], [-3.882, 12.006, 10.055], [-1.105, 4.202, 10.054], [-3.297, 6.545, 10.713], [-5.819, 7.726, 11.091], [0.323, 2.676, 12.176], [-1.508, 8.164, 11.153], [-3.83, 9.371, 11.692], [2.784, 3.492, 12.138], [-0.422, 5.15, 12.311], [-2.888, 4.018, 12.235], [-4.944, 5.979, 12.923], [-2.033, 6.953, 13.464], [1.852, 5.456, 13.491], [-6.99, 8.038, 13.444], [-0.024, 1.939, 14.888], [-4.416, 8.325, 13.888], [-2.659, 9.431, 15.342], [2.448, 2.512, 14.713], [-0.743, 4.335, 14.875], [-3.719, 4.308, 15.208], [-4.708, 7.304, 16.137], [-1.782, 6.71, 16.598], [0.356, -0.017, 16.574], [1.628, 5.662, 16.369], [-1.126, 9.241, 18.323], [-2.105, 4.096, 17.965], [-4.215, 9.511, 18.084], [0.889, 2.802, 17.583], [-6.53, 8.068, 19.451], [-2.992, 7.039, 19.36], [2.76, 5.047, 18.938], [-0.077, 6.022, 19.02], [-2.272, 9.317, 21.339], [-3.356, 4.353, 20.711], [2.963, 2.487, 20.79], [-0.12, 3.354, 20.62]]}, "structure_relaxed_in_r2scan": {"lattice_angstrom": [[4.012, 4.012, 0.0], [-8.024, 8.024, 0.0], [-2.385, 0.055, 37.48]], "species": ["Hf", "Hf", "Hf", "Hf", "P", "P", "Hf", "P", "Hf", "Hf", "Hf", "P", "Hf", "Hf", "P", "P", "In", "In", "In", "In", "P", "P", "P", "P", "Al", "Al", "Al", "Al", "P", "P", "P", "P", "In", "In", "In", "In", "P", "P", "P", "P", "Al", "Al", "Al", "Al", "P", "P", "P", "P", "In", "In", "In", "In", "P", "P", "P", "P", "Al", "Al", "Al", "Al", "P", "P", "P", "P", "In", "In", "In", "In", "P", "P", "P", "P", "Al", "Al", "Al", "Al", "P", "Hf", "P", "Hf", "P", "P", "Hf", "Hf", "Hf", "Hf", "Hf", "P", "P", "Hf", "Hf", "Hf", "Hf", "Hf", "Hf", "Hf", "Hf", "Hf", "Hf", "Hf", "Hf", "Hf", "Hf", "Hf", "Hf", "Hf", "Hf", "Hf", "Hf"], "cartesian_positions_angstrom": [[-2.15, 7.577, -15.642], [0.143, 1.607, -15.717], [1.128, 6.236, -15.473], [-4.842, 8.808, -14.868], [-3.68, 11.262, -14.636], [-0.314, 7.706, -13.82], [-1.362, 4.777, -14.04], [-0.988, 2.257, -13.537], [-1.644, 9.945, -13.598], [1.794, 3.666, -13.892], [-7.418, 8.64, -12.412], [-4.963, 8.057, -12.289], [-2.581, 7.325, -12.452], [0.846, 6.183, -12.076], [-1.57, 4.998, -11.577], [2.224, 3.955, -11.408], [-2.038, 9.465, -10.282], [-6.066, 9.795, -9.924], [-1.797, 2.252, -9.61], [-2.004, 6.531, -9.543], [-3.952, 9.969, -8.477], [-4.182, 5.981, -8.39], [0.136, 2.023, -8.108], [0.06, 6.044, -8.16], [-4.064, 8.01, -7.084], [-3.985, 11.935, -7.04], [-4.023, 4.072, -6.957], [0.036, 4.039, -6.883], [-2.057, 8.017, -5.712], [-6.016, 8.01, -5.702], [2.068, 4.003, -5.672], [-2.011, 4.027, -5.664], [-2.006, 6.018, -4.14], [-2.006, 10.03, -4.14], [2.006, 2.006, -4.14], [2.006, 6.018, -4.14], [0.0, 6.018, -2.588], [-4.012, 6.018, -2.588], [-4.012, 10.03, -2.588], [0.0, 2.006, -2.588], [0.0, 8.024, -1.294], [-4.012, 8.024, -1.294], [0.0, 0.0, -1.294], [0.0, 4.012, -1.294], [-2.006, 8.024, 0.0], [-6.018, 8.024, 0.0], [2.006, 4.012, 0.0], [-2.006, 4.012, 0.0], [-2.006, 6.018, 1.552], [-2.006, 10.03, 1.552], [2.006, 2.006, 1.552], [2.006, 6.018, 1.552], [0.0, 6.018, 3.104], [-4.012, 6.018, 3.104], [-4.012, 10.03, 3.104], [0.0, 2.006, 3.104], [0.0, 8.024, 4.398], [-4.012, 8.024, 4.398], [0.0, 0.0, 4.398], [0.0, 4.012, 4.398], [-2.01, 8.146, 5.657], [-6.05, 8.086, 5.743], [2.026, 3.945, 5.735], [-1.999, 3.906, 5.668], [-1.973, 6.041, 6.977], [2.072, 5.924, 7.287], [-2.162, 10.112, 7.314], [-6.066, 10.034, 7.427], [-0.082, 5.809, 8.614], [-3.952, 6.015, 8.502], [-0.052, 2.16, 9.122], [-4.072, 9.995, 8.988], [-3.83, 3.921, 9.484], [-3.915, 12.048, 10.088], [-1.068, 4.204, 10.07], [-3.242, 6.506, 10.693], [-5.857, 7.787, 11.091], [0.335, 2.635, 12.181], [-1.509, 8.177, 11.134], [-3.834, 9.385, 11.687], [2.746, 3.47, 12.188], [-0.402, 5.133, 12.305], [-2.9, 3.984, 12.198], [-4.948, 5.995, 12.91], [-2.048, 6.974, 13.401], [1.881, 5.476, 13.51], [-7.023, 8.042, 13.425], [-0.004, 2.015, 14.87], [-4.462, 8.311, 13.876], [-2.708, 9.464, 15.218], [2.449, 2.506, 14.789], [-0.795, 4.42, 14.865], [-3.764, 4.258, 15.157], [-4.736, 7.194, 16.071], [-1.875, 6.89, 16.691], [0.374, 0.044, 16.61], [1.613, 5.636, 16.368], [-1.136, 9.414, 18.453], [-2.183, 4.136, 17.832], [-4.134, 9.403, 17.928], [0.953, 2.821, 17.675], [-6.497, 8.289, 19.517], [-2.891, 7.065, 19.441], [2.75, 5.158, 18.964], [-0.072, 5.929, 18.924], [-2.071, 9.253, 21.45], [-3.262, 4.283, 20.585], [3.242, 2.465, 20.702], [0.16, 3.32, 20.671]]}}, {"contact_face": "(0001)", "contact_strains_percent": [6.4, 2.4], "area_angstrom2": 48.3, "formula": "Al12Hf29In12P29", "electron_barrier_eV": 0.95, "hole_barrier_eV": 1.28, "interface_energy_J_per_m2": -1.17, "k_mesh": [6, 4, 1], "largest_force_eV_per_angstrom": 0.037, "relaxation_settled": true, "thickest_mixed_layer_angstrom": 2.9, "contact_atoms": 29, "contact_atoms_over_3.6_angstrom_from_the_semiconductors": 11, "structure_from_the_learned_potential": {"lattice_angstrom": [[4.012, 4.012, 0.0], [-8.024, 4.012, 0.0], [-2.972, 1.174, 38.421]], "species": ["Hf", "Hf", "Hf", "Hf", "Hf", "P", "P", "Hf", "Hf", "Hf", "Hf", "P", "Hf", "In", "In", "In", "P", "P", "P", "Al", "Al", "Al", "P", "P", "P", "In", "In", "In", "P", "P", "P", "Al", "Al", "Al", "P", "P", "P", "In", "In", "In", "P", "P", "P", "Al", "Al", "Al", "P", "P", "P", "In", "In", "In", "P", "P", "P", "Al", "Al", "Al", "P", "P", "P", "Hf", "Hf", "Hf", "Hf", "P", "P", "Hf", "Hf", "Hf", "Hf", "Hf", "Hf", "Hf", "Hf", "Hf", "Hf", "Hf", "Hf", "Hf", "Hf", "Hf"], "cartesian_positions_angstrom": [[-6.838, 4.746, -15.176], [1.996, 3.836, -15.155], [-4.383, 2.238, -15.042], [-1.165, 3.145, -15.08], [-3.623, 5.7, -14.724], [-3.178, 3.705, -13.289], [-4.173, 7.789, -13.029], [-2.037, 1.54, -12.642], [1.197, 2.289, -12.619], [-5.656, 3.451, -12.502], [-0.965, 4.428, -12.243], [1.154, 4.09, -10.694], [3.655, 3.969, -10.376], [-5.806, 5.325, -9.969], [-1.828, 5.99, -9.853], [-2.013, 2.772, -9.85], [0.043, 1.826, -8.419], [-3.978, 6.095, -8.337], [-3.925, 2.109, -8.196], [0.052, 3.99, -7.107], [-4.005, 4.063, -6.935], [-0.042, 0.014, -6.924], [-6.031, 4.025, -5.685], [1.967, 3.989, -5.688], [-1.945, 4.021, -5.735], [-2.006, 6.018, -4.14], [-6.018, 6.018, -4.14], [-2.006, 2.006, -4.14], [0.0, 6.018, -2.588], [-4.012, 6.018, -2.588], [0.0, 2.006, -2.588], [-4.012, 4.012, -1.294], [0.0, 0.0, -1.294], [0.0, 4.012, -1.294], [-6.018, 4.012, 0.0], [2.006, 4.012, 0.0], [-2.006, 4.012, 0.0], [-2.006, 6.018, 1.552], [-6.018, 6.018, 1.552], [-2.006, 2.006, 1.552], [0.0, 6.018, 3.104], [-4.012, 6.018, 3.104], [0.0, 2.006, 3.104], [-4.012, 4.012, 4.398], [0.0, 0.0, 4.398], [0.0, 4.012, 4.398], [-6.014, 4.012, 5.704], [2.005, 4.028, 5.697], [-2.007, 3.974, 5.694], [-1.987, 5.986, 7.208], [1.997, 2.029, 7.234], [-2.027, 1.995, 7.289], [-3.989, 6.014, 8.739], [0.004, 2.042, 8.818], [-0.035, 5.952, 8.845], [-4.027, 4.008, 10.022], [-7.939, 4.011, 10.019], [-0.04, 3.982, 10.236], [2.179, 3.915, 11.404], [-6.001, 4.215, 11.441], [-2.147, 3.986, 11.458], [-1.803, 1.891, 13.004], [-4.069, 4.369, 13.141], [1.491, 2.248, 13.234], [-3.659, 7.445, 13.27], [-3.904, 2.186, 14.276], [-0.449, 3.395, 14.338], [-4.704, 6.065, 15.796], [-5.707, 3.023, 15.841], [0.033, 1.252, 15.853], [-2.414, 3.678, 15.926], [0.999, 4.499, 16.004], [-1.72, 1.891, 18.405], [1.455, 2.616, 18.406], [-4.247, 4.301, 18.37], [-0.984, 5.15, 18.323], [-3.438, 7.492, 18.395], [0.858, 4.44, 20.88], [0.158, 1.312, 20.917], [-5.556, 2.9, 20.849], [-2.392, 3.758, 20.804], [-4.799, 6.163, 20.925]]}, "structure_relaxed_in_r2scan": {"lattice_angstrom": [[4.012, 4.012, 0.0], [-8.024, 4.012, 0.0], [-2.968, 1.147, 38.312]], "species": ["Hf", "Hf", "Hf", "Hf", "Hf", "P", "P", "Hf", "Hf", "Hf", "Hf", "P", "Hf", "In", "In", "In", "P", "P", "P", "Al", "Al", "Al", "P", "P", "P", "In", "In", "In", "P", "P", "P", "Al", "Al", "Al", "P", "P", "P", "In", "In", "In", "P", "P", "P", "Al", "Al", "Al", "P", "P", "P", "In", "In", "In", "P", "P", "P", "Al", "Al", "Al", "P", "P", "P", "Hf", "Hf", "Hf", "Hf", "P", "P", "Hf", "Hf", "Hf", "Hf", "Hf", "Hf", "Hf", "Hf", "Hf", "Hf", "Hf", "Hf", "Hf", "Hf", "Hf"], "cartesian_positions_angstrom": [[-6.916, 4.778, -15.14], [1.962, 3.798, -15.136], [-4.384, 2.252, -15.072], [-1.17, 3.217, -15.05], [-3.582, 5.672, -14.834], [-3.208, 3.713, -13.286], [-4.216, 7.736, -13.004], [-2.018, 1.548, -12.671], [1.133, 2.301, -12.559], [-5.679, 3.518, -12.459], [-1.004, 4.474, -12.223], [1.079, 4.198, -10.713], [3.603, 3.93, -10.383], [-5.826, 5.294, -9.941], [-1.838, 6.055, -9.82], [-1.972, 2.808, -9.879], [0.038, 1.832, -8.409], [-3.984, 6.057, -8.309], [-3.889, 2.092, -8.203], [0.057, 3.989, -7.096], [-4.001, 4.034, -6.926], [-0.044, -0.003, -6.935], [-6.032, 4.02, -5.682], [1.976, 3.991, -5.682], [-1.942, 4.019, -5.719], [-2.006, 6.018, -4.14], [-6.018, 6.018, -4.14], [-2.006, 2.006, -4.14], [0.0, 6.018, -2.588], [-4.012, 6.018, -2.588], [0.0, 2.006, -2.588], [-4.012, 4.012, -1.294], [0.0, 0.0, -1.294], [0.0, 4.012, -1.294], [-6.018, 4.012, 0.0], [2.006, 4.012, 0.0], [-2.006, 4.012, 0.0], [-2.006, 6.018, 1.552], [-6.018, 6.018, 1.552], [-2.006, 2.006, 1.552], [0.0, 6.018, 3.104], [-4.012, 6.018, 3.104], [0.0, 2.006, 3.104], [-4.012, 4.012, 4.398], [0.0, 0.0, 4.398], [0.0, 4.012, 4.398], [-6.015, 4.02, 5.704], [2.004, 4.03, 5.697], [-2.007, 3.991, 5.692], [-1.982, 5.999, 7.224], [1.999, 2.032, 7.246], [-2.027, 2.006, 7.283], [-3.987, 6.027, 8.757], [-0.006, 2.064, 8.818], [-0.026, 5.976, 8.854], [-4.0, 4.022, 10.047], [-7.949, 4.037, 10.024], [-0.053, 3.997, 10.247], [2.156, 3.907, 11.393], [-6.006, 4.2, 11.422], [-2.123, 4.066, 11.509], [-1.784, 1.9, 12.962], [-4.093, 4.363, 13.152], [1.502, 2.231, 13.254], [-3.636, 7.408, 13.249], [-3.852, 2.204, 14.279], [-0.428, 3.337, 14.369], [-4.693, 6.102, 15.834], [-5.708, 2.989, 15.833], [0.042, 1.183, 15.86], [-2.384, 3.707, 15.937], [0.96, 4.517, 16.036], [-1.643, 1.888, 18.397], [1.46, 2.55, 18.346], [-4.255, 4.265, 18.324], [-1.007, 5.22, 18.314], [-3.397, 7.475, 18.4], [0.875, 4.385, 20.779], [0.135, 1.338, 20.899], [-5.506, 2.882, 20.818], [-2.415, 3.764, 20.747], [-4.849, 6.11, 20.865]]}}], "notes_on_the_results": {"notes": ["in cells 1 and 2 the two interfaces together are rich in the semiconductor's anions, as the search could choose among a face's endings and add atoms; a real contact with fewer to draw on could have another barrier", "in all of its cells the two crystals have mixed, so the interface isn't abrupt: the barrier there is that of the mixed layer found, and not of the contact's own crystal and face, and the interface energy includes the heat of that reaction, as far as this thin cell and short search let it go", "the search could add or remove atoms at the chemical potentials given, as if from a reservoir, and the interface energy includes what that gained; had the two crystals been their only source, with pure elements left over or the alloy's proportions shifted, the same cells would give −0.99 J/m², or less if those elements reacted in turn", "along (001) this ordered alloy is a stack of pure planes, and the search tried only three of each face's four endings, so which parent compound's layer meets the contact, and a surplus of up to a plane, may come from that limit or from only a slight preference"]}, "run_times": ["structure search with the learned potential PET-MAD, 6 runs (82 to 179 atoms): 496 to 935 s each on 16 vCPUs (AMD EPYC).", "r²SCAN relaxation in our DFT code, 2 runs (82 to 109 atoms): 222 to 343 s each on 16 vCPUs (Intel Xeon).", "r²SCAN single point in our DFT code (109 atoms): 426 s on 16 vCPUs (AMD EPYC).", "r²SCAN single point in our DFT code (82 atoms): 115 s on 16 vCPUs (AMD EPYC)."]}